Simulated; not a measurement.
{"series": "CH3* → CH2* + H* on NiSi(111)", "what_changes": "the layer that covers the face", "about": "These values are gathered from the members' own records, and the series may have further members that aren't given here. A pair of members is compared in the methods that have both. The methods disagree on it if two put it in opposite orders, each by more than any stated margin, and it's otherwise too close to tell if one is within that margin. Signs are counted likewise. A percentage is null where the mean size is within the margin. Agreement between methods doesn't show that they're right.", "quantities": [{"quantity": "the top above the reactants, in eV", "methods_and_checks": ["Plane-wave PAW DFT. rev-vdW-DF2 made the structures and vibrations, from starts that learned potentials proposed, and r²SCAN+rVV10, optB88-vdW and RPBE are single points on those structures. optB88-vdW is close kin to rev-vdW-DF2, so their agreement shows little. RPBE has no dispersion, so it binds large fragments too weakly, to the slab and to each other. A star marks what is adsorbed. Energies are electronic, with no zero-point energy unless they say so. PET-MAD ran with D3 dispersion. A covered cell keeps its whole layer, and no barrier to getting through that is counted. Against 15 barriers of small molecules on Ru, Rh, Ir and NiAl, derived from measurements (three are those of functionals that match molecular beams, one of them RPBE), the mean absolute error was 0.41 eV (46% of the mean size) in rev-vdW-DF2, 0.50 (55%) in r²SCAN+rVV10, 0.35 (39%) in optB88-vdW and 0.16 (18%) in RPBE. On average rev-vdW-DF2 put the 7 from the gas 0.56 eV (77%) too low, the 5 splittings on the surface 0.29 eV (31%) too low and the 3 recombinations 0.28 eV (22%) too high. In rev-vdW-DF2, 29 differences between them of over 0.2 eV (0.87 on average) were 58% off, and 86% had the right sign. So rev-vdW-DF2 missed our pass mark (0.2 eV and 25%, with differences under 50% off and 85% right in sign). RPBE met it. Trends between faces are barely tested. No measured case had a halogen, a precursor or a large ligand, or was on Mo or a silicide. That check is of clean faces. Among spectators only two values were checked, water's binding among O on Ru and CO's barrier to burning among O on Rh (with 0.44 of a layer, against the measured 0.5), and the mean absolute error was 0.18 eV (20% of the mean size) in rev-vdW-DF2, 0.33 (37%) in r²SCAN+rVV10, 0.18 (21%) in optB88-vdW and 0.27 (30%) in RPBE. These are too few for a pass."], "members": [{"member": "none", "rev-vdW-DF2": 1.48, "r²SCAN+rVV10": 1.51, "optB88-vdW": 1.56, "RPBE": 1.59}, {"member": "CH3*, 6 in the cell, or 5.2 a nm²", "note": "Its own record lists doubts.", "rev-vdW-DF2": 0.78, "r²SCAN+rVV10": 0.81, "optB88-vdW": 0.83, "RPBE": 0.85}], "agreement": {"margin": 0.05, "all methods but RPBE": {"on_each_member's_sign": {"agree": 2, "disagree": 0}, "on_each_pair's_order": {"agree": 1, "disagree": 0}}, "all methods": {"on_each_member's_sign": {"agree": 2, "disagree": 0}, "on_each_pair's_order": {"agree": 1, "disagree": 0}}, "r²SCAN+rVV10 against rev-vdW-DF2": {"on_each_member's_sign": {"agree": 2, "disagree": 0}, "on_each_pair's_order": {"agree": 1, "disagree": 0}, "mean_difference": 0.03, "mean_absolute_difference_as_percent_of_the_mean_size": 2.7, "mean_absolute_difference_in_changes_between_members_as_percent_of_their_mean_size": 0.0}, "optB88-vdW against rev-vdW-DF2": {"on_each_member's_sign": {"agree": 2, "disagree": 0}, "on_each_pair's_order": {"agree": 1, "disagree": 0}, "mean_difference": 0.065, "mean_absolute_difference_as_percent_of_the_mean_size": 5.8, "mean_absolute_difference_in_changes_between_members_as_percent_of_their_mean_size": 4.3}, "RPBE against rev-vdW-DF2": {"on_each_member's_sign": {"agree": 2, "disagree": 0}, "on_each_pair's_order": {"agree": 1, "disagree": 0}, "mean_difference": 0.09, "mean_absolute_difference_as_percent_of_the_mean_size": 8.0, "mean_absolute_difference_in_changes_between_members_as_percent_of_their_mean_size": 5.7}}}]}